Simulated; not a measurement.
{"series": "on α-cristobalite SiO₂(101) with 2.4 OSiMe₃ and 2.4 OH per nm²: MMe₃ binds at O–H and loses Me as CH₄", "what_changes": "the central atom M", "about": "These values are gathered from the members' own records, and the series may have further members that aren't given here. A pair of members is compared in the methods that have both. The methods disagree on it if two put it in opposite orders, each by more than any stated margin, and it's otherwise too close to tell if one is within that margin. Signs are counted likewise. A percentage is null where the mean size is within the margin. Agreement between methods doesn't show that they're right.", "quantities": [{"quantity": "the barrier from the lowest earlier minimum on the surface to the saddle, in eV", "methods_and_checks": ["Plane-wave PAW DFT on slabs in VASP 6.6.1, with no zero-point terms. A learned potential proposed the structures, r²SCAN+rVV10 converged them, and any other method is a single point on those. This sort of step missed our check against measurements. Against 4 measured apparent activation energies, of silanes with silica's OH and of water with Al–CH₃, with zero-point terms added, r²SCAN+rVV10 was off by 0.27 eV on average (31% of their mean size), and too low in 2. On the same structures the error was 0.26 eV (30%) in HSE06-D3(BJ), 0.28 eV (33%) in rev-vdW-DF2, 0.48 eV (56%) in RPBE. Of 5 differences over 0.3 eV between those cases, r²SCAN+rVV10 had the right sign in 3, and was off by 0.45 eV (55%) on average. One reference was measured in supercritical CO₂, and one is our slope through two measured rates. No barrier of a metal precursor, or on a nitride, was checked. As a rough test of energies, one molecule's ligand exchanges in r²SCAN+rVV10 released this share of a whole cycle's measured heat, which includes the film's condensation: 72% for Al₂O₃. These checks, and any counts of repeated searches, are from calculations in our DFT code, another code. On our DFT code's structures for 81 cases, VASP's barriers and energies differed from that code's by a mean 0.016 eV in r²SCAN+rVV10 (1.4% of their mean size), by 0.009 eV or less in HSE06-D3(BJ) and RPBE (under 1%), and by 0.031 eV in rev-vdW-DF2 (3%). In the 38 quickest of 64 cases that were repeated whole, r²SCAN+rVV10's values differed by a median 0.013 eV (1%). But three of those searches ended with another path or site, and had values up to fourfold, or 1.5 eV, apart. RPBE has no dispersion term, so can put a state that dispersion binds, as it does a large adsorbed molecule, far too high. The methods' agreement is therefore also counted without it. A value “on a cluster” is a hybrid's on the slab, corrected to the named method on a cluster that is cut from it, and so isn't independent of that hybrid's."], "members": [{"member": "Al (monomer)", "note": "Its own record lists a doubt.", "r²SCAN+rVV10": 0.49, "CCSD(T) on a cluster": 0.67, "HSE06-D3(BJ)": 0.52, "rev-vdW-DF2": 0.46, "RPBE": 0.43, "ωB97M-V on a cluster": 0.64}, {"member": "In", "r²SCAN+rVV10": 0.71, "CCSD(T) on a cluster": 0.92, "HSE06-D3(BJ)": 0.76, "rev-vdW-DF2": 0.65, "RPBE": 0.64, "ωB97M-V on a cluster": 0.89}], "agreement": {"margin": 0.03, "all methods but CCSD(T) on a cluster and RPBE and ωB97M-V on a cluster": {"on_each_member's_sign": {"agree": 2, "disagree": 0}, "on_each_pair's_order": {"agree": 1, "disagree": 0}}, "all methods": {"on_each_member's_sign": {"agree": 2, "disagree": 0}, "on_each_pair's_order": {"agree": 1, "disagree": 0}}, "HSE06-D3(BJ) against r²SCAN+rVV10": {"on_each_member's_sign": {"agree": 2, "disagree": 0}, "on_each_pair's_order": {"agree": 1, "disagree": 0}, "mean_difference": 0.04, "mean_absolute_difference_as_percent_of_the_mean_size": 6.7, "mean_absolute_difference_in_changes_between_members_as_percent_of_their_mean_size": 9.1}, "rev-vdW-DF2 against r²SCAN+rVV10": {"on_each_member's_sign": {"agree": 2, "disagree": 0}, "on_each_pair's_order": {"agree": 1, "disagree": 0}, "mean_difference": -0.045, "mean_absolute_difference_as_percent_of_the_mean_size": 7.5, "mean_absolute_difference_in_changes_between_members_as_percent_of_their_mean_size": 13.6}, "CCSD(T) on a cluster against r²SCAN+rVV10": {"on_each_member's_sign": {"agree": 2, "disagree": 0}, "on_each_pair's_order": {"agree": 1, "disagree": 0}, "mean_difference": 0.195, "mean_absolute_difference_as_percent_of_the_mean_size": 32.5, "mean_absolute_difference_in_changes_between_members_as_percent_of_their_mean_size": 13.6}, "RPBE against r²SCAN+rVV10": {"on_each_member's_sign": {"agree": 2, "disagree": 0}, "on_each_pair's_order": {"agree": 1, "disagree": 0}, "mean_difference": -0.065, "mean_absolute_difference_as_percent_of_the_mean_size": 10.8, "mean_absolute_difference_in_changes_between_members_as_percent_of_their_mean_size": 4.5}, "ωB97M-V on a cluster against r²SCAN+rVV10": {"on_each_member's_sign": {"agree": 2, "disagree": 0}, "on_each_pair's_order": {"agree": 1, "disagree": 0}, "mean_difference": 0.165, "mean_absolute_difference_as_percent_of_the_mean_size": 27.5, "mean_absolute_difference_in_changes_between_members_as_percent_of_their_mean_size": 13.6}}}, {"quantity": "the largest rise on the whole way from the reactants to the products, any desorption included, in eV", "methods_and_checks": ["Plane-wave PAW DFT on slabs in VASP 6.6.1, with no zero-point terms. A learned potential proposed the structures, r²SCAN+rVV10 converged them, and any other method is a single point on those. This sort of step missed our check against measurements. Against 4 measured apparent activation energies, of silanes with silica's OH and of water with Al–CH₃, with zero-point terms added, r²SCAN+rVV10 was off by 0.27 eV on average (31% of their mean size), and too low in 2. On the same structures the error was 0.26 eV (30%) in HSE06-D3(BJ), 0.28 eV (33%) in rev-vdW-DF2, 0.48 eV (56%) in RPBE. Of 5 differences over 0.3 eV between those cases, r²SCAN+rVV10 had the right sign in 3, and was off by 0.45 eV (55%) on average. One reference was measured in supercritical CO₂, and one is our slope through two measured rates. No barrier of a metal precursor, or on a nitride, was checked. As a rough test of energies, one molecule's ligand exchanges in r²SCAN+rVV10 released this share of a whole cycle's measured heat, which includes the film's condensation: 72% for Al₂O₃. These checks, and any counts of repeated searches, are from calculations in our DFT code, another code. On our DFT code's structures for 81 cases, VASP's barriers and energies differed from that code's by a mean 0.016 eV in r²SCAN+rVV10 (1.4% of their mean size), by 0.009 eV or less in HSE06-D3(BJ) and RPBE (under 1%), and by 0.031 eV in rev-vdW-DF2 (3%). In the 38 quickest of 64 cases that were repeated whole, r²SCAN+rVV10's values differed by a median 0.013 eV (1%). But three of those searches ended with another path or site, and had values up to fourfold, or 1.5 eV, apart. RPBE has no dispersion term, so can put a state that dispersion binds, as it does a large adsorbed molecule, far too high. The methods' agreement is therefore also counted without it. A value “on a cluster” is a hybrid's on the slab, corrected to the named method on a cluster that is cut from it, and so isn't independent of that hybrid's."], "members": [{"member": "Al (monomer)", "note": "Its own record lists a doubt.", "r²SCAN+rVV10": 0.49, "CCSD(T) on a cluster": 0.67, "HSE06-D3(BJ)": 0.52, "rev-vdW-DF2": 0.46, "RPBE": 1.4, "ωB97M-V on a cluster": 0.64}, {"member": "In", "r²SCAN+rVV10": 0.71, "CCSD(T) on a cluster": 0.92, "HSE06-D3(BJ)": 0.76, "rev-vdW-DF2": 0.65, "RPBE": 1.98, "ωB97M-V on a cluster": 0.89}], "agreement": {"margin": 0.03, "all methods but CCSD(T) on a cluster and RPBE and ωB97M-V on a cluster": {"on_each_member's_sign": {"agree": 2, "disagree": 0}, "on_each_pair's_order": {"agree": 1, "disagree": 0}}, "all methods": {"on_each_member's_sign": {"agree": 2, "disagree": 0}, "on_each_pair's_order": {"agree": 1, "disagree": 0}}, "HSE06-D3(BJ) against r²SCAN+rVV10": {"on_each_member's_sign": {"agree": 2, "disagree": 0}, "on_each_pair's_order": {"agree": 1, "disagree": 0}, "mean_difference": 0.04, "mean_absolute_difference_as_percent_of_the_mean_size": 6.7, "mean_absolute_difference_in_changes_between_members_as_percent_of_their_mean_size": 9.1}, "rev-vdW-DF2 against r²SCAN+rVV10": {"on_each_member's_sign": {"agree": 2, "disagree": 0}, "on_each_pair's_order": {"agree": 1, "disagree": 0}, "mean_difference": -0.045, "mean_absolute_difference_as_percent_of_the_mean_size": 7.5, "mean_absolute_difference_in_changes_between_members_as_percent_of_their_mean_size": 13.6}, "CCSD(T) on a cluster against r²SCAN+rVV10": {"on_each_member's_sign": {"agree": 2, "disagree": 0}, "on_each_pair's_order": {"agree": 1, "disagree": 0}, "mean_difference": 0.195, "mean_absolute_difference_as_percent_of_the_mean_size": 32.5, "mean_absolute_difference_in_changes_between_members_as_percent_of_their_mean_size": 13.6}, "RPBE against r²SCAN+rVV10": {"on_each_member's_sign": {"agree": 2, "disagree": 0}, "on_each_pair's_order": {"agree": 1, "disagree": 0}, "mean_difference": 1.09, "mean_absolute_difference_as_percent_of_the_mean_size": 181.7, "mean_absolute_difference_in_changes_between_members_as_percent_of_their_mean_size": 163.6}, "ωB97M-V on a cluster against r²SCAN+rVV10": {"on_each_member's_sign": {"agree": 2, "disagree": 0}, "on_each_pair's_order": {"agree": 1, "disagree": 0}, "mean_difference": 0.165, "mean_absolute_difference_as_percent_of_the_mean_size": 27.5, "mean_absolute_difference_in_changes_between_members_as_percent_of_their_mean_size": 13.6}}}, {"quantity": "the saddle's energy from the gas, in eV", "methods_and_checks": ["Plane-wave PAW DFT on slabs in VASP 6.6.1, with no zero-point terms. A learned potential proposed the structures, r²SCAN+rVV10 converged them, and any other method is a single point on those. This sort of step missed our check against measurements. Against 4 measured apparent activation energies, of silanes with silica's OH and of water with Al–CH₃, with zero-point terms added, r²SCAN+rVV10 was off by 0.27 eV on average (31% of their mean size), and too low in 2. On the same structures the error was 0.26 eV (30%) in HSE06-D3(BJ), 0.28 eV (33%) in rev-vdW-DF2, 0.48 eV (56%) in RPBE. Of 5 differences over 0.3 eV between those cases, r²SCAN+rVV10 had the right sign in 3, and was off by 0.45 eV (55%) on average. One reference was measured in supercritical CO₂, and one is our slope through two measured rates. No barrier of a metal precursor, or on a nitride, was checked. As a rough test of energies, one molecule's ligand exchanges in r²SCAN+rVV10 released this share of a whole cycle's measured heat, which includes the film's condensation: 72% for Al₂O₃. These checks, and any counts of repeated searches, are from calculations in our DFT code, another code. On our DFT code's structures for 81 cases, VASP's barriers and energies differed from that code's by a mean 0.016 eV in r²SCAN+rVV10 (1.4% of their mean size), by 0.009 eV or less in HSE06-D3(BJ) and RPBE (under 1%), and by 0.031 eV in rev-vdW-DF2 (3%). In the 38 quickest of 64 cases that were repeated whole, r²SCAN+rVV10's values differed by a median 0.013 eV (1%). But three of those searches ended with another path or site, and had values up to fourfold, or 1.5 eV, apart. RPBE has no dispersion term, so can put a state that dispersion binds, as it does a large adsorbed molecule, far too high. The methods' agreement is therefore also counted without it. A value “on a cluster” is a hybrid's on the slab, corrected to the named method on a cluster that is cut from it, and so isn't independent of that hybrid's."], "members": [{"member": "Al (monomer)", "note": "Its own record lists a doubt.", "r²SCAN+rVV10": -0.5, "CCSD(T) on a cluster": -0.32, "HSE06-D3(BJ)": -0.43, "rev-vdW-DF2": -0.36, "RPBE": 1.4, "ωB97M-V on a cluster": -0.33}, {"member": "In", "r²SCAN+rVV10": -0.01, "CCSD(T) on a cluster": 0.19, "HSE06-D3(BJ)": 0.07, "rev-vdW-DF2": 0.12, "RPBE": 1.98, "ωB97M-V on a cluster": 0.16}], "agreement": {"margin": 0.03, "all methods but CCSD(T) on a cluster and RPBE and ωB97M-V on a cluster": {"on_each_member's_sign": {"agree": 1, "disagree": 0, "too_close_to_tell": 1}, "on_each_pair's_order": {"agree": 1, "disagree": 0}}, "all methods": {"on_each_member's_sign": {"agree": 0, "disagree": 1, "too_close_to_tell": 1}, "on_each_pair's_order": {"agree": 1, "disagree": 0}}, "HSE06-D3(BJ) against r²SCAN+rVV10": {"on_each_member's_sign": {"agree": 1, "disagree": 0, "too_close_to_tell": 1}, "on_each_pair's_order": {"agree": 1, "disagree": 0}, "mean_difference": 0.075, "mean_absolute_difference_as_percent_of_the_mean_size": 29.4, "mean_absolute_difference_in_changes_between_members_as_percent_of_their_mean_size": 2.0}, "rev-vdW-DF2 against r²SCAN+rVV10": {"on_each_member's_sign": {"agree": 1, "disagree": 0, "too_close_to_tell": 1}, "on_each_pair's_order": {"agree": 1, "disagree": 0}, "mean_difference": 0.135, "mean_absolute_difference_as_percent_of_the_mean_size": 52.9, "mean_absolute_difference_in_changes_between_members_as_percent_of_their_mean_size": 2.0}, "CCSD(T) on a cluster against r²SCAN+rVV10": {"on_each_member's_sign": {"agree": 1, "disagree": 0, "too_close_to_tell": 1}, "on_each_pair's_order": {"agree": 1, "disagree": 0}, "mean_difference": 0.19, "mean_absolute_difference_as_percent_of_the_mean_size": 74.5, "mean_absolute_difference_in_changes_between_members_as_percent_of_their_mean_size": 4.1}, "RPBE against r²SCAN+rVV10": {"on_each_member's_sign": {"agree": 0, "disagree": 1, "too_close_to_tell": 1}, "on_each_pair's_order": {"agree": 1, "disagree": 0}, "mean_difference": 1.94, "mean_absolute_difference_as_percent_of_the_mean_size": 762.7, "mean_absolute_difference_in_changes_between_members_as_percent_of_their_mean_size": 18.4}, "ωB97M-V on a cluster against r²SCAN+rVV10": {"on_each_member's_sign": {"agree": 1, "disagree": 0, "too_close_to_tell": 1}, "on_each_pair's_order": {"agree": 1, "disagree": 0}, "mean_difference": 0.17, "mean_absolute_difference_as_percent_of_the_mean_size": 66.7, "mean_absolute_difference_in_changes_between_members_as_percent_of_their_mean_size": 0.0}}}, {"quantity": "the adsorption energy, in eV", "methods_and_checks": ["Plane-wave PAW DFT on slabs in VASP 6.6.1, with no zero-point terms. A learned potential proposed the structures, r²SCAN+rVV10 converged them, and any other method is a single point on those. This sort of step missed our check against measurements. Against 4 measured apparent activation energies, of silanes with silica's OH and of water with Al–CH₃, with zero-point terms added, r²SCAN+rVV10 was off by 0.27 eV on average (31% of their mean size), and too low in 2. On the same structures the error was 0.26 eV (30%) in HSE06-D3(BJ), 0.28 eV (33%) in rev-vdW-DF2, 0.48 eV (56%) in RPBE. Of 5 differences over 0.3 eV between those cases, r²SCAN+rVV10 had the right sign in 3, and was off by 0.45 eV (55%) on average. One reference was measured in supercritical CO₂, and one is our slope through two measured rates. No barrier of a metal precursor, or on a nitride, was checked. As a rough test of energies, one molecule's ligand exchanges in r²SCAN+rVV10 released this share of a whole cycle's measured heat, which includes the film's condensation: 72% for Al₂O₃. These checks, and any counts of repeated searches, are from calculations in our DFT code, another code. On our DFT code's structures for 81 cases, VASP's barriers and energies differed from that code's by a mean 0.016 eV in r²SCAN+rVV10 (1.4% of their mean size), by 0.009 eV or less in HSE06-D3(BJ) and RPBE (under 1%), and by 0.031 eV in rev-vdW-DF2 (3%). In the 38 quickest of 64 cases that were repeated whole, r²SCAN+rVV10's values differed by a median 0.013 eV (1%). But three of those searches ended with another path or site, and had values up to fourfold, or 1.5 eV, apart. RPBE has no dispersion term, so can put a state that dispersion binds, as it does a large adsorbed molecule, far too high. The methods' agreement is therefore also counted without it. A value “on a cluster” is a hybrid's on the slab, corrected to the named method on a cluster that is cut from it, and so isn't independent of that hybrid's."], "members": [{"member": "Al (monomer)", "note": "Its own record lists a doubt.", "r²SCAN+rVV10": -1.0, "CCSD(T) on a cluster": -0.99, "HSE06-D3(BJ)": -0.95, "rev-vdW-DF2": -0.82, "RPBE": 0.96, "ωB97M-V on a cluster": -0.97}, {"member": "In", "r²SCAN+rVV10": -0.72, "CCSD(T) on a cluster": -0.73, "HSE06-D3(BJ)": -0.69, "rev-vdW-DF2": -0.53, "RPBE": 1.34, "ωB97M-V on a cluster": -0.74}], "agreement": {"margin": 0.03, "all methods but CCSD(T) on a cluster and RPBE and ωB97M-V on a cluster": {"on_each_member's_sign": {"agree": 2, "disagree": 0}, "on_each_pair's_order": {"agree": 1, "disagree": 0}}, "all methods": {"on_each_member's_sign": {"agree": 0, "disagree": 2}, "on_each_pair's_order": {"agree": 1, "disagree": 0}}, "HSE06-D3(BJ) against r²SCAN+rVV10": {"on_each_member's_sign": {"agree": 2, "disagree": 0}, "on_each_pair's_order": {"agree": 1, "disagree": 0}, "mean_difference": 0.04, "mean_absolute_difference_as_percent_of_the_mean_size": 4.7, "mean_absolute_difference_in_changes_between_members_as_percent_of_their_mean_size": 7.1}, "rev-vdW-DF2 against r²SCAN+rVV10": {"on_each_member's_sign": {"agree": 2, "disagree": 0}, "on_each_pair's_order": {"agree": 1, "disagree": 0}, "mean_difference": 0.185, "mean_absolute_difference_as_percent_of_the_mean_size": 21.5, "mean_absolute_difference_in_changes_between_members_as_percent_of_their_mean_size": 3.6}, "CCSD(T) on a cluster against r²SCAN+rVV10": {"on_each_member's_sign": {"agree": 2, "disagree": 0}, "on_each_pair's_order": {"agree": 1, "disagree": 0}, "mean_difference": 0.0, "mean_absolute_difference_as_percent_of_the_mean_size": 1.2, "mean_absolute_difference_in_changes_between_members_as_percent_of_their_mean_size": 7.1}, "RPBE against r²SCAN+rVV10": {"on_each_member's_sign": {"agree": 0, "disagree": 2}, "on_each_pair's_order": {"agree": 1, "disagree": 0}, "mean_difference": 2.01, "mean_absolute_difference_as_percent_of_the_mean_size": 233.7, "mean_absolute_difference_in_changes_between_members_as_percent_of_their_mean_size": 35.7}, "ωB97M-V on a cluster against r²SCAN+rVV10": {"on_each_member's_sign": {"agree": 2, "disagree": 0}, "on_each_pair's_order": {"agree": 1, "disagree": 0}, "mean_difference": 0.005, "mean_absolute_difference_as_percent_of_the_mean_size": 2.9, "mean_absolute_difference_in_changes_between_members_as_percent_of_their_mean_size": 17.9}}}, {"quantity": "the reaction energy, in eV", "methods_and_checks": ["Plane-wave PAW DFT on slabs in VASP 6.6.1, with no zero-point terms. A learned potential proposed the structures, r²SCAN+rVV10 converged them, and any other method is a single point on those. This sort of step missed our check against measurements. Against 4 measured apparent activation energies, of silanes with silica's OH and of water with Al–CH₃, with zero-point terms added, r²SCAN+rVV10 was off by 0.27 eV on average (31% of their mean size), and too low in 2. On the same structures the error was 0.26 eV (30%) in HSE06-D3(BJ), 0.28 eV (33%) in rev-vdW-DF2, 0.48 eV (56%) in RPBE. Of 5 differences over 0.3 eV between those cases, r²SCAN+rVV10 had the right sign in 3, and was off by 0.45 eV (55%) on average. One reference was measured in supercritical CO₂, and one is our slope through two measured rates. No barrier of a metal precursor, or on a nitride, was checked. As a rough test of energies, one molecule's ligand exchanges in r²SCAN+rVV10 released this share of a whole cycle's measured heat, which includes the film's condensation: 72% for Al₂O₃. These checks, and any counts of repeated searches, are from calculations in our DFT code, another code. On our DFT code's structures for 81 cases, VASP's barriers and energies differed from that code's by a mean 0.016 eV in r²SCAN+rVV10 (1.4% of their mean size), by 0.009 eV or less in HSE06-D3(BJ) and RPBE (under 1%), and by 0.031 eV in rev-vdW-DF2 (3%). In the 38 quickest of 64 cases that were repeated whole, r²SCAN+rVV10's values differed by a median 0.013 eV (1%). But three of those searches ended with another path or site, and had values up to fourfold, or 1.5 eV, apart. RPBE has no dispersion term, so can put a state that dispersion binds, as it does a large adsorbed molecule, far too high. The methods' agreement is therefore also counted without it. A value “on a cluster” is a hybrid's on the slab, corrected to the named method on a cluster that is cut from it, and so isn't independent of that hybrid's."], "members": [{"member": "Al (monomer)", "note": "Its own record lists a doubt.", "r²SCAN+rVV10": -2.19, "CCSD(T) on a cluster": -2.26, "HSE06-D3(BJ)": -2.15, "rev-vdW-DF2": -2.07, "RPBE": -1.14, "ωB97M-V on a cluster": -2.21}, {"member": "In", "r²SCAN+rVV10": -1.57, "HSE06-D3(BJ)": -1.53, "rev-vdW-DF2": -1.45, "RPBE": -0.41}], "agreement": {"margin": 0.03, "all methods but CCSD(T) on a cluster and RPBE and ωB97M-V on a cluster": {"on_each_member's_sign": {"agree": 2, "disagree": 0}, "on_each_pair's_order": {"agree": 1, "disagree": 0}}, "all methods": {"on_each_member's_sign": {"agree": 2, "disagree": 0}, "on_each_pair's_order": {"agree": 1, "disagree": 0}}, "HSE06-D3(BJ) against r²SCAN+rVV10": {"on_each_member's_sign": {"agree": 2, "disagree": 0}, "on_each_pair's_order": {"agree": 1, "disagree": 0}, "mean_difference": 0.04, "mean_absolute_difference_as_percent_of_the_mean_size": 2.1, "mean_absolute_difference_in_changes_between_members_as_percent_of_their_mean_size": 0.0}, "rev-vdW-DF2 against r²SCAN+rVV10": {"on_each_member's_sign": {"agree": 2, "disagree": 0}, "on_each_pair's_order": {"agree": 1, "disagree": 0}, "mean_difference": 0.12, "mean_absolute_difference_as_percent_of_the_mean_size": 6.4, "mean_absolute_difference_in_changes_between_members_as_percent_of_their_mean_size": 0.0}, "RPBE against r²SCAN+rVV10": {"on_each_member's_sign": {"agree": 2, "disagree": 0}, "on_each_pair's_order": {"agree": 1, "disagree": 0}, "mean_difference": 1.1, "mean_absolute_difference_as_percent_of_the_mean_size": 58.8, "mean_absolute_difference_in_changes_between_members_as_percent_of_their_mean_size": 17.7}}}]}